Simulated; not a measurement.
{"film": "amorphous In–Ga–Zn oxide (In:Ga:Zn = 4:1:1)", "defect": "an oxygen vacancy", "method": "Plane-wave PAW DFT in VASP 6.6.1, with the potentials In_d, Ga_d_GW, Zn, O and H, at 450 eV, in a periodic amorphous cell of about 72 metal atoms, made self-consistent at the one k-point (¼, ¼, ¼). Each run begins with a rough one in PBEsol, which in a charged cell gives a BRMIX warning, as it starts from neutral atoms. Every run is a single point at a structure that r²SCAN relaxed in our DFT code, in a cell that a learned potential had quenched. A defect's structure is a minimum from a search about one site. It needn't be the lowest there, nor its charge the stable one. The cell has one defect for about 100 O, and a uniform background cancels any charge. Its O are matched to the perfect film's by the least movement, which also names any vacant site, and a distance from the defect is from the nearest of that site and its H. r²SCAN and LAK are meta-GGAs, and HSE06 is a screened hybrid. A shift is a core electron's binding energy, as XPS sees it, less its element's mean in the perfect cell. An initial-state shift has no hole, and is that of the depth of r²SCAN's 1s level, for the metals too. A shift with the hole comes from the cost in total energy of taking an electron from one atom's O 1s, In 3d, Ga 2p or Zn 2p shell and out of the cell, while the valence electrons relax, without spin, and the atoms and the other core electrons are held. That cost less the 1s level's depth is set against its mean over eight O, or two atoms of that metal, drawn at random from the perfect cell, and the difference is added to the initial-state shift. A defect's cell is aligned with the perfect one on the levels of the half of the atoms that lie furthest from the defect. The atoms described are any hydroxyl's O, the nearest metal to any H on metal and, where electrons are trapped, the nearby metal or pair of metals whose spheres gain most s electrons in r²SCAN. Beside an H, those must also match the metals that hold the electrons in our DFT code. If that leaves no O or no metal, the most changed one is added, which is that within 4 Å whose 1s level the defect moves most, up or down. In, Ga and Zn count as bonded to O within 2.65, 2.35 and 2.5 Å, and to H within 2.45, 2.2 and 2.25, and H to O within 1.3.", "film's_making": "The film is modelled by 7 cubic, periodic and stoichiometric cells of 174 atoms, with no surface and no hydrogen of their own. A learned potential cooled each from a melt, at 10 K/ps from 1,900 to 700 K, at no pressure. 1 more of this film's cells was dropped for beginning to crystallise. r²SCAN relaxed the cells to zero pressure, though a cube keeps a shear stress of about 1 GPa, and aged them: it put a vacancy (neutral, and +2) or a proton at each O, or a hydride beside each metal atom, relaxed, undid that and relaxed again, and kept any form that was over 0.04 eV lower with no O–O or metal–metal bond. A wider search can still find lower ones. A sputtered or ALD film isn't made so, and its structure may differ.", "known_errors": "An initial-state shift can have the wrong sign beside a defect: in our first 450 or so defects, r²SCAN's hole added 0.4 to 1.0 eV at a hydroxyl, and took 0.3 to 1.0 eV from a metal with trapped electrons, 0.2 ± 0.1 from a hydride's metal and 0.1 ± 0.2 from an O beside a vacancy. Beside a charged defect that was alone, with no free carriers, the shifts would be roughly 0.2 eV higher for each positive charge and lower for each negative one, which can be 100% of them, and that isn't added. The few drawn atoms leave the zero of the shifts with a hole unsure by about 0.04 eV, or 8% of a shift of 0.5 eV. In five defects' cells, a cutoff of 600 eV or four k-points moved r²SCAN's shifts by at most 0.01 eV, or 2% of their mean size. Between gases, such shifts were within about 5% of those of PySCF with all electrons, though each metal had only two or three gases. No larger cell was tried, and no second code has repeated a film.", "lab_check": "Against hydroxyls' measured O 1s shifts in eight crystalline hydroxides and oxyhydroxides, r²SCAN's were 14% (0.16 eV) off on average, mostly too small, which passes our bar of 25%. LAK's and HSE06's were 12% off. In amorphous InGaZnO₄, ZnGa₂O₄ and ZnAl₂O₄, seven separations of O 1s from a metal's line, less the same in that metal's own oxide, were 92% (0.23 eV) off in r²SCAN, which misses that bar, though the sources themselves scatter by 0.1 to 0.3 eV. The shifts of metal–metal bonds in GaSe and InSe had the right sign and were 33% too small, but are too few for a test. No shift at a vacancy or a hydride was checked.", "series": "XPS shifts: oxygen vacancies in amorphous In–Ga–Zn oxide (In:Ga:Zn = 4:1:1)", "cell": {"name": "cell 1, site 134", "atoms_with_no_defect": "In48 Ga12 Zn12 O102", "side_Å": 13.16, "film's_density_g/cm³": 6.37}, "charge": "0", "metals_about_the_vacant_site_in_the_perfect_film": "In2Ga2", "atoms_within_4_Å_of_the_defect_or_described_below,_by_their_numbers_in_this_cell,_xyz_in_Å": "the vacant site: 0.00 0.00 0.00; Ga 53: -0.98 -1.02 0.63; Ga 54: 0.95 0.98 1.02; In 4: -1.18 1.38 -1.34; In 18: 1.53 -0.88 -1.62; O 146: 2.29 0.80 -0.50; O 120: 0.11 0.24 -2.60; O 166: -2.35 -0.50 -1.25; O 123: -0.83 -2.67 -0.30; O 90: 2.06 -0.26 1.92; O 132: -0.23 1.25 2.55; O 143: -2.53 -0.35 1.54; O 128: -0.32 -2.02 2.19; O 118: -1.80 2.49 0.54; O 75: 1.17 2.92 0.91; O 131: 2.12 -2.56 -0.40; Ga 58: -2.11 1.47 2.23; O 137: -0.03 3.14 -1.34; Zn 71: 3.20 -1.51 0.77; In 11: 0.65 -3.64 0.87; In 2: 0.86 -1.07 3.66; In 6: 2.03 3.09 -1.32; Ga 56: -0.45 3.89 0.47", "about_this_form": ["This form is a minimum in r²SCAN, but not in HSE06. Relaxing it in HSE06 in our DFT code led to another structure, with a move of 0.8 Å. All values here, HSE06's included, are at r²SCAN's structure.", "In r²SCAN this form's highest filled level lies 0.3 to 0.7 eV under the conduction edge. "], "atoms": [{"line": "O 1s of atom 120", "is": "the most changed O within 4 Å", "neighbours_(and_how_many_O_each_metal_has)": "In at 2.06 Å (5 O), In at 2.10 Å (5 O), In at 2.13 Å (5 O)", "from_the_defect_Å": 2.61, "in_the_perfect_film": "In at 2.06 Å (5 O), In at 2.07 Å (6 O), In at 2.13 Å (6 O)", "moved_from_there_Å": 0.12, "initial-state_shift_in_r²SCAN_eV": 0.07, "of_which_the_change_from_the_perfect_film_eV": 0.31, "shift_with_the_hole_eV": {"r²SCAN": -0.13, "LAK": -0.13, "HSE06": -0.14}}, {"line": "Ga 2p of atom 53", "is": "a metal with a share of the trapped electrons", "neighbours": "O at 1.90, 1.92 and 1.97 Å; nearest metal Ga at 2.80 Å", "from_the_defect_Å": 1.55, "in_the_perfect_film": "O at 1.85, 1.86, 1.86, 1.93 and 2.30 Å; nearest metal In at 3.06 Å", "moved_from_there_Å": 0.33, "s_electrons_gained_in_r²SCAN": 0.09, "initial-state_shift_in_r²SCAN_eV": 0.43, "of_which_the_change_from_the_perfect_film_eV": 0.18, "shift_with_the_hole_eV": {"r²SCAN": -0.2, "LAK": -0.21, "HSE06": -0.23}}], "other_atoms_within_4_Å": {"columns": "the atom (and its neighbours), its distance from the defect in Å, its initial-state shift in r²SCAN, and the change in that from the perfect film, in eV", "rows": ["Ga 54 (4 O, was 5 O) 1.70 0.31 0.34", "In 4 (5 O, was 6 O) 2.26 -0.03 0.30", "In 18 (5 O, was 6 O) 2.40 0.49 0.19", "O 146 (In3Ga) 2.48 0.13 0.27", "O 166 (In3, was In3Ga) 2.71 0.36 0.03", "O 123 (In2Ga) 2.81 0.24 -0.02", "O 90 (In2GaZn) 2.83 0.16 -0.01", "O 132 (Ga2Zn) 2.85 -0.14 0.06", "O 143 (In2Ga2) 2.98 0.57 -0.12", "O 128 (In3Ga) 3.00 0.24 -0.06", "O 118 (In2Ga2) 3.11 0.49 0.08", "O 75 (In2Ga2) 3.27 0.03 -0.04", "O 131 (In3Zn) 3.35 0.75 0.08", "Ga 58 (5 O) 3.41 0.08 -0.06", "O 137 (In2Ga) 3.42 -0.79 0.12", "Zn 71 (4 O) 3.62 0.44 0.04", "In 11 (6 O) 3.80 -0.05 0.04", "In 2 (5 O) 3.91 -0.10 -0.08", "In 6 (6 O) 3.93 -0.25 0.08", "Ga 56 (5 O) 3.94 -0.13 0.06"]}, "initial-state_shifts_in_r²SCAN_of_the_cell's_101_O": {"mean_change_from_the_perfect_film_of_the_12_within_4_Å_eV": 0.06, "greatest_eV": {"here": 0.95, "at_the_same_sites_in_the_perfect_film": 0.9}, "number_over_+0.8_eV": {"here": 1, "at_the_same_sites_in_the_perfect_film": 1}}, "mean_seconds_for_one_hole_on_16_vCPUs,_with_the_last_two_starting_from_r²SCAN's_orbitals": {"the start in PBEsol": 262, "r²SCAN": 406, "LAK": 518, "HSE06": 2648}, "run_times": ["r²SCAN ground state, with core levels and field gradients, in VASP, 2 runs (173 to 174 atoms): 475 to 657 s each on 16 vCPUs (Intel Xeon).", "single points with a core hole in r²SCAN, then LAK, then HSE06, in VASP, 2 runs (173 atoms): 3,457 to 4,211 s each on 16 vCPUs (AMD EPYC, Intel Xeon).", "LAK ground state, with core levels and field gradients, in VASP (173 atoms): 944 s on 16 vCPUs (AMD EPYC).", "HSE06 ground state, with core levels and field gradients, in VASP (173 atoms): 3,201 s on 16 vCPUs (AMD EPYC)."]}